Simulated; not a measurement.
{"formula": "NaMn5Br12", "space_group": "C2/m", "property": "altermagnetism and spin splitting", "method": {"name": "r²SCAN+U+rVV10 (U = 1.7 eV on Mn)", "program": "dft", "known_error": "Its classing of a given order agreed with a second analysis for all 137 antiferromagnets in our tests, so it is as sure as the calculated order and structure."}, "notes": ["These values belong to the calculated collinear order, which may well not be the real one, and another order would have others.", "The remaining notes are on the crystal's structure and ground state.", "In our tests on five chlorides and bromides, the gap in r²SCAN with a U was up to 1.5 eV too narrow.", "r²SCAN+U+rVV10 can choose the wrong magnetic order, or give one to a crystal that really has none."], "caution": "The crystal's structure or ground state is in some doubt; see the notes after the results.", "values": {"is_altermagnet": false, "largest_spin_moment_within_a_sphere_μB": 4.56}, "structure": {"cell": {"a": 6.677, "b": 11.695, "c": 12.656, "beta": 80.54}, "sites": [["Na", "2a", 0, 0, 0], ["Mn", "2d", 0, 0.5, 0.5], ["Mn", "4g", 0, 0.3353, 0], ["Mn", "4h", 0, 0.1662, 0.5], ["Br", "4i", 0.1283, 0, 0.6221], ["Br", "4i", 0.3196, 0, 0.1243], ["Br", "8j", 0.1292, 0.3334, 0.6204], ["Br", "8j", 0.2262, 0.18, 0.8781]], "relaxed_in": "r²SCAN+U+rVV10 (U = 1.7 eV on Mn)", "starting_structure": "a calculated one from the Alexandria database"}, "ground_state": {"method": "r²SCAN+U+rVV10", "program": "dft", "energy_above_hull_meV_per_atom": 23, "magnetic_order": "antiferromagnetic", "kind_of_order_is_decided_in_this_method": false}, "notes_on_the_results": {"notes": ["In the calculated order, spins are opposed in half of the Mn1–Mn3 pairs at 3.86 Å and in half of the Mn3–Mn3 pairs at 3.87 Å. An element's sites are numbered as they come in the structure. The real crystal's pattern can be another.", "It isn't an altermagnet, since a translation takes one spin's atoms to the other's, which makes the two spins' bands the same at every k-point. None of the orders that were searched is one.", "The remaining notes are on the crystal's structure and ground state.", "The magnetic order is undecided, since the lowest states are too close to rank with confidence.", "The gap depends on the order: in r²SCAN+U+rVV10 and on the same k-points, another state, with a net moment of 24.0 μB per formula unit, has no gap.", "In its magnetic order, a distortion strains the crystal by up to 1.2% and shifts atoms by up to 0.06 Å, which is averaged out in the structure that is given."]}}